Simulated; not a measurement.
{"formula": "La3ScAl8", "space_group": "R3m", "property": "plasma frequency and Fermi velocity", "method": {"name": "r²SCAN", "program": "The DFT code and BoltzTraP2 26.3.1", "known_error": "In our tests on 28 metals, its plasma frequencies missed the measured ones by 13% in the median and were mostly too high, most of all in the magnets Fe and FeSn, at 1.7 and 2.6 times the measured."}, "notes": ["BoltzTraP2 interpolated the bands from 663 irreducible k-points. The sums over the Fermi surface are at 300 K, without spin–orbit coupling. The plasma frequency is Drude's, unscreened. All electrons are taken to have one mean free path λ, which isn't calculated. Correlations that make electrons heavier are left out."], "structure": {"cell": {"a": 5.652, "c": 27.808}, "sites": [["La", "3a", 0, 0, 0], ["La", "3a", 0, 0, 0.125], ["La", "3a", 0, 0, 0.4996], ["Sc", "3a", 0, 0, 0.6246], ["Al", "3a", 0, 0, 0.3117], ["Al", "3a", 0, 0, 0.813], ["Al", "9b", 0.1659, 0.8341, 0.898], ["Al", "9b", 0.1678, 0.8322, 0.393]], "relaxed_in": "r²SCAN", "starting_structure": "a calculated one from the Materials Project"}, "values": {"plasma_frequency_eV": 2.78, "rms_fermi_velocity_1e5_m_per_s": 2.87, "resistivity_times_mean_free_path_1e-16_ohm_m2": 20.8, "lowest_plasma_frequency_eV": 2.63, "highest_plasma_frequency_eV": 2.85, "resistivity_times_mean_free_path_along_best_axis_1e-16_ohm_m2": 19.9, "resistivity_times_mean_free_path_along_worst_axis_1e-16_ohm_m2": 22.9}, "ground_state": {"method": "r²SCAN", "program": "dft", "energy_above_hull_meV_per_atom": 37, "magnetic_order": "none"}, "notes_on_the_results": {"notes": ["The plasma frequency is 2.85 eV in the ab plane and 2.63 along c, with a root mean square of 2.78. On their own k-mesh, these sums have 0.77 states per eV and atom at the Fermi level.", "The resistivity times λ is 19.9 × 10⁻¹⁶ Ω m² in the ab plane and 22.9 along c, with a harmonic mean of 20.8."]}, "run_times": {"this_property": ["r²SCAN single point with band energies (12 atoms, 196 k-points, bands at 35 k-points): 26 s on 4 vCPUs (AMD EPYC).", "r²SCAN single point with band energies, 6 runs (12 atoms, 196 k-points): from 12 s (bands at 98 k-points) to 30 s (bands at 663 k-points) on 16 vCPUs (AMD EPYC), summing to 2.1 min.", "BoltzTraP2, band interpolation and Boltzmann transport, 4 runs (12 atoms): from 3 s (7 bands, 35 irreducible k-points) to 5 s (8 bands, 663 irreducible k-points) on 4 vCPUs (AMD EPYC), summing to 15 s.", "Together these used 36 vCPU-minutes."]}}